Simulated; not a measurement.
{"material": "amorphous Si₀.₈Hf₀.₂O₁.₇₁N₀.₁₉ on GaN", "family": "amorphous insulators on GaN and silicon carbide", "design": {"channel": "GaN", "host": "Si", "guest": "Hf", "share": 0.2, "nitrogen": 0.1}, "what": "one periodic stack of amorphous Si₀.₈Hf₀.₂O₁.₇₁N₀.₁₉ and GaN(0001), with two interfaces", "formula": "Ga120Hf8H18N128O77Si32", "method": "Quenched from the melt with the learned potential PET-MAD, and partly relaxed in r²SCAN with the channel's inner planes held. The barriers use this stack's line-up, HSE06 edges for the channel, and dielectric-dependent PBE0 edges for the vibrating glass. The channel is two mirrored halves, whose backs are capped with hydrogen and face each other across a gap.", "check_against_measurements": {"summary": "Barriers for holes were compared with 18 photoemission values from three groups, mostly of simple oxides on GaN. A change of insulator within one group's values was 0.63 eV off, against 1.03 eV for predicting no change, but among the metal oxides alone it was hardly better than predicting no change. Barriers for electrons failed the same check (1.6 eV off, no better than no change), and oxynitrides, the interface's own dipole and the other properties are unchecked.", "properties": {"barrier for holes": {"bar": "missed, with an error in a change of 0.63 eV, where 0.5 was allowed and predicting no change gives 1.03", "least_change_taken_as_resolved": "0.65 eV"}}, "failed": {"barrier for electrons": "an error in a change of 1.63 eV, against a bar of 0.50 and 1.60 for predicting no change"}}, "known_limit": "Against 12 measured cases on GaN and SiC, ten of this method's conduction edges were within about 0.8 eV, as often high as low. MgO's was about 3 eV too low, and that of an oxide of Al and Ti 1.5 eV too high. So a change in the barrier for electrons between insulators was no better than predicting none.", "caveats": ["By our own rule, a cell is partly crystallised if its cations' strongest Bragg peak is over half a perfect crystal's. Glassy ones have 0.15 to 0.4 of it, and some lie between.", "The hybrid's gaps of these glasses can miss those of real films by about 2 eV either way. Silica's is 9.9 eV against a measured 8.9 (Afanas'ev and Stesmans, 2000), and MgO's barriers on GaN are 2.3 eV for holes and 0.1 for electrons, against a measured 1.2 and 2.8 (Supardan and colleagues, 2019)."], "against_photoemission": "This very pair wasn't compared. In the check's SiO₂ on GaN, the barrier for holes is within 0.1 eV of the median of 2 series of measurements (whose values span 1.2 eV). Nitrogen moves the valence edge, and this design may miss by another amount.", "quench_ps": 13.8, "partly_crystallised": false, "strongest_bragg_peak_of_the_cations": 0.296, "barriers_ev": {"electrons": 4.081, "holes": 0.322}, "r2scan_gap_at_one_k_point_ev": 0.762, "largest_force_left_ev_angstrom": 0.078, "structure_from_learned_potential": {"lattice_angstrom": [[9.567, 5.524, 0.0], [-9.567, 5.524, 0.0], [0.0, 0.0, 46.854]], "sites_fractional": [["Ga", 0.9993, 0.5018, 0.5931], ["Ga", 0.166, 0.8288, 0.5992], ["Ga", 0.9919, 0.9904, 0.5982], ["Ga", 0.1652, 0.3351, 0.5997], ["Ga", 0.3322, 0.6625, 0.5957], ["Ga", 0.3309, 0.1694, 0.6015], ["Ga", 0.4963, 0.4993, 0.5982], ["Ga", 0.6655, 0.8347, 0.597], ["Ga", 0.4996, 0.0024, 0.5912], ["Ga", 0.6595, 0.3347, 0.6003], ["Ga", 0.8395, 0.6847, 0.6009], ["Ga", 0.8314, 0.1744, 0.5999], ["N", 0.1677, 0.6653, 0.5836], ["N", 0.3304, 0.0001, 0.5864], ["N", 0.1593, 0.1625, 0.5871], ["N", 0.3304, 0.4956, 0.5835], ["N", 0.501, 0.8364, 0.5835], ["N", 0.4931, 0.3316, 0.5844], ["N", 0.6695, 0.6695, 0.585], ["N", 0.8309, 0.0063, 0.5861], ["N", 0.6643, 0.1719, 0.5847], ["N", 0.8319, 0.507, 0.5883], ["N", 0.0061, 0.8336, 0.5835], ["N", 0.9981, 0.3347, 0.5844], ["Ga", 0.1676, 0.6674, 0.5421], ["Ga", 0.3308, 0.0004, 0.5432], ["Ga", 0.1661, 0.1664, 0.5444], ["Ga", 0.333, 0.4983, 0.5427], ["Ga", 0.5006, 0.8327, 0.5418], ["Ga", 0.4983, 0.3328, 0.5435], ["Ga", 0.6672, 0.6662, 0.5433], ["Ga", 0.8334, 0.0014, 0.5436], ["Ga", 0.6684, 0.1692, 0.5426], ["Ga", 0.8316, 0.5012, 0.5438], ["Ga", 0.0003, 0.8328, 0.5427], ["Ga", 0.0006, 0.3325, 0.5428], ["N", 0.0, 0.5, 0.5297], ["N", 0.1667, 0.8333, 0.5297], ["N", 0.0, 0.0, 0.5297], ["N", 0.1667, 0.3333, 0.5297], ["N", 0.3333, 0.6667, 0.5297], ["N", 0.3333, 0.1667, 0.5297], ["N", 0.5, 0.5, 0.5297], ["N", 0.6667, 0.8333, 0.5297], ["N", 0.5, 0.0, 0.5297], ["N", 0.6667, 0.3333, 0.5297], ["N", 0.8333, 0.6667, 0.5297], ["N", 0.8333, 0.1667, 0.5297], ["Ga", 0.0, 0.5, 0.488], ["Ga", 0.1667, 0.8333, 0.488], ["Ga", 0.0, 0.0, 0.488], ["Ga", 0.1667, 0.3333, 0.488], ["Ga", 0.3333, 0.6667, 0.488], ["Ga", 0.3333, 0.1667, 0.488], ["Ga", 0.5, 0.5, 0.488], ["Ga", 0.6667, 0.8333, 0.488], ["Ga", 0.5, 0.0, 0.488], ["Ga", 0.6667, 0.3333, 0.488], ["Ga", 0.8333, 0.6667, 0.488], ["Ga", 0.8333, 0.1667, 0.488], ["N", 0.1667, 0.6667, 0.4743], ["N", 0.3333, 1.0, 0.4743], ["N", 0.1667, 0.1667, 0.4743], ["N", 0.3333, 0.5, 0.4743], ["N", 0.5, 0.8333, 0.4743], ["N", 0.5, 0.3333, 0.4743], ["N", 0.6667, 0.6667, 0.4743], ["N", 0.8333, 1.0, 0.4743], ["N", 0.6667, 0.1667, 0.4743], ["N", 0.8333, 0.5, 0.4743], ["N", 0.0, 0.8333, 0.4743], ["N", 1.0, 0.3333, 0.4743], ["Ga", 0.1667, 0.6667, 0.4325], ["Ga", 0.3333, 1.0, 0.4325], ["Ga", 0.1667, 0.1667, 0.4325], ["Ga", 0.3333, 0.5, 0.4325], ["Ga", 0.5, 0.8333, 0.4325], ["Ga", 0.5, 0.3333, 0.4325], ["Ga", 0.6667, 0.6667, 0.4325], ["Ga", 0.8333, 1.0, 0.4325], ["Ga", 0.6667, 0.1667, 0.4325], ["Ga", 0.8333, 0.5, 0.4325], ["Ga", 0.0, 0.8333, 0.4325], ["Ga", 1.0, 0.3333, 0.4325], ["N", 0.0, 0.5, 0.4189], ["N", 0.1667, 0.8333, 0.4189], ["N", 0.0, 0.0, 0.4189], ["N", 0.1667, 0.3333, 0.4189], ["N", 0.3333, 0.6667, 0.4189], ["N", 0.3333, 0.1667, 0.4189], ["N", 0.5, 0.5, 0.4189], ["N", 0.6667, 0.8333, 0.4189], ["N", 0.5, 0.0, 0.4189], ["N", 0.6667, 0.3333, 0.4189], ["N", 0.8333, 0.6667, 0.4189], ["N", 0.8333, 0.1667, 0.4189], ["Ga", 0.0, 0.5, 0.3771], ["Ga", 0.1667, 0.8333, 0.3771], ["Ga", 0.0, 0.0, 0.3771], ["Ga", 0.1667, 0.3333, 0.3771], ["Ga", 0.3333, 0.6667, 0.3771], ["Ga", 0.3333, 0.1667, 0.3771], ["Ga", 0.5, 0.5, 0.3771], ["Ga", 0.6667, 0.8333, 0.3771], ["Ga", 0.5, 0.0, 0.3771], ["Ga", 0.6667, 0.3333, 0.3771], ["Ga", 0.8333, 0.6667, 0.3771], ["Ga", 0.8333, 0.1667, 0.3771], ["N", 0.1667, 0.6667, 0.3634], ["N", 0.3333, 1.0, 0.3634], ["N", 0.1667, 0.1667, 0.3634], ["N", 0.3333, 0.5, 0.3634], ["N", 0.5, 0.8333, 0.3634], ["N", 0.5, 0.3333, 0.3634], ["N", 0.6667, 0.6667, 0.3634], ["N", 0.8333, 1.0, 0.3634], ["N", 0.6667, 0.1667, 0.3634], ["N", 0.8333, 0.5, 0.3634], ["N", 0.0, 0.8333, 0.3634], ["N", 1.0, 0.3333, 0.3634], ["H", 0.3333, 1.0, 0.3417], ["H", 0.1667, 0.1667, 0.3417], ["H", 0.3333, 0.5, 0.3417], ["H", 0.5, 0.8333, 0.3417], ["H", 0.6667, 0.6667, 0.3417], ["H", 0.6667, 0.1667, 0.3417], ["H", 0.8333, 0.5, 0.3417], ["H", 0.0, 0.8333, 0.3417], ["H", 1.0, 0.3333, 0.3417], ["Ga", 0.0048, 0.5085, 0.999], ["Ga", 0.1667, 0.8377, 0.9979], ["Ga", 0.0023, 0.0021, 0.002], ["Ga", 0.1695, 0.3336, 0.0011], ["Ga", 0.3333, 0.665, 0.9995], ["Ga", 0.3351, 0.1679, 0.0024], ["Ga", 0.5011, 0.5016, 0.0035], ["Ga", 0.6692, 0.8366, 0.0003], ["Ga", 0.4987, 0.9982, 0.0013], ["Ga", 0.6695, 0.3272, 0.9947], ["Ga", 0.8309, 0.6697, 0.0007], ["Ga", 0.8369, 0.1688, 0.004], ["N", 0.1691, 0.6728, 0.0134], ["N", 0.3333, 0.9983, 0.0143], ["N", 0.1666, 0.1676, 0.0156], ["N", 0.3324, 0.5002, 0.0149], ["N", 0.5006, 0.8306, 0.0133], ["N", 0.5075, 0.3341, 0.0126], ["N", 0.6701, 0.6719, 0.0154], ["N", 0.8352, 1.0, 0.0148], ["N", 0.6677, 0.168, 0.0144], ["N", 0.8318, 0.4995, 0.0108], ["N", 0.9979, 0.8329, 0.0142], ["N", 0.0026, 0.3403, 0.0133], ["Ga", 0.1672, 0.6681, 0.0549], ["Ga", 0.3326, 0.9987, 0.0555], ["Ga", 0.1666, 0.167, 0.0563], ["Ga", 0.3328, 0.5004, 0.0559], ["Ga", 0.5, 0.8324, 0.0552], ["Ga", 0.5022, 0.333, 0.0549], ["Ga", 0.6681, 0.6682, 0.0562], ["Ga", 0.8334, 0.999, 0.0562], ["Ga", 0.666, 0.1677, 0.0555], ["Ga", 0.8324, 0.4989, 0.0541], ["Ga", 0.0001, 0.8329, 0.0555], ["Ga", 0.0012, 0.3354, 0.0554], ["N", 0.0, 0.5, 0.0691], ["N", 0.1667, 0.8333, 0.0691], ["N", 0.0, 0.0, 0.0691], ["N", 0.1667, 0.3333, 0.0691], ["N", 0.3333, 0.6667, 0.0691], ["N", 0.3333, 0.1667, 0.0691], ["N", 0.5, 0.5, 0.0691], ["N", 0.6667, 0.8333, 0.0691], ["N", 0.5, 0.0, 0.0691], ["N", 0.6667, 0.3333, 0.0691], ["N", 0.8333, 0.6667, 0.0691], ["N", 0.8333, 0.1667, 0.0691], ["Ga", 0.0, 0.5, 0.1109], ["Ga", 0.1667, 0.8333, 0.1109], ["Ga", 0.0, 0.0, 0.1109], ["Ga", 0.1667, 0.3333, 0.1109], ["Ga", 0.3333, 0.6667, 0.1109], ["Ga", 0.3333, 0.1667, 0.1109], ["Ga", 0.5, 0.5, 0.1109], ["Ga", 0.6667, 0.8333, 0.1109], ["Ga", 0.5, 0.0, 0.1109], ["Ga", 0.6667, 0.3333, 0.1109], ["Ga", 0.8333, 0.6667, 0.1109], ["Ga", 0.8333, 0.1667, 0.1109], ["N", 0.1667, 0.6667, 0.1245], ["N", 0.3333, 1.0, 0.1245], ["N", 0.1667, 0.1667, 0.1245], ["N", 0.3333, 0.5, 0.1245], ["N", 0.5, 0.8333, 0.1245], ["N", 0.5, 0.3333, 0.1245], ["N", 0.6667, 0.6667, 0.1245], ["N", 0.8333, 1.0, 0.1245], ["N", 0.6667, 0.1667, 0.1245], ["N", 0.8333, 0.5, 0.1245], ["N", 0.0, 0.8333, 0.1245], ["N", 1.0, 0.3333, 0.1245], ["Ga", 0.1667, 0.6667, 0.1663], ["Ga", 0.3333, 1.0, 0.1663], ["Ga", 0.1667, 0.1667, 0.1663], ["Ga", 0.3333, 0.5, 0.1663], ["Ga", 0.5, 0.8333, 0.1663], ["Ga", 0.5, 0.3333, 0.1663], ["Ga", 0.6667, 0.6667, 0.1663], ["Ga", 0.8333, 1.0, 0.1663], ["Ga", 0.6667, 0.1667, 0.1663], ["Ga", 0.8333, 0.5, 0.1663], ["Ga", 0.0, 0.8333, 0.1663], ["Ga", 1.0, 0.3333, 0.1663], ["N", 0.0, 0.5, 0.18], ["N", 0.1667, 0.8333, 0.18], ["N", 0.0, 0.0, 0.18], ["N", 0.1667, 0.3333, 0.18], ["N", 0.3333, 0.6667, 0.18], ["N", 0.3333, 0.1667, 0.18], ["N", 0.5, 0.5, 0.18], ["N", 0.6667, 0.8333, 0.18], ["N", 0.5, 0.0, 0.18], ["N", 0.6667, 0.3333, 0.18], ["N", 0.8333, 0.6667, 0.18], ["N", 0.8333, 0.1667, 0.18], ["Ga", 0.0, 0.5, 0.2217], ["Ga", 0.1667, 0.8333, 0.2217], ["Ga", 0.0, 0.0, 0.2217], ["Ga", 0.1667, 0.3333, 0.2217], ["Ga", 0.3333, 0.6667, 0.2217], ["Ga", 0.3333, 0.1667, 0.2217], ["Ga", 0.5, 0.5, 0.2217], ["Ga", 0.6667, 0.8333, 0.2217], ["Ga", 0.5, 0.0, 0.2217], ["Ga", 0.6667, 0.3333, 0.2217], ["Ga", 0.8333, 0.6667, 0.2217], ["Ga", 0.8333, 0.1667, 0.2217], ["N", 0.1667, 0.6667, 0.2354], ["N", 0.3333, 1.0, 0.2354], ["N", 0.1667, 0.1667, 0.2354], ["N", 0.3333, 0.5, 0.2354], ["N", 0.5, 0.8333, 0.2354], ["N", 0.5, 0.3333, 0.2354], ["N", 0.6667, 0.6667, 0.2354], ["N", 0.8333, 1.0, 0.2354], ["N", 0.6667, 0.1667, 0.2354], ["N", 0.8333, 0.5, 0.2354], ["N", 0.0, 0.8333, 0.2354], ["N", 1.0, 0.3333, 0.2354], ["H", 0.3333, 1.0, 0.2572], ["H", 0.1667, 0.1667, 0.2572], ["H", 0.3333, 0.5, 0.2572], ["H", 0.5, 0.8333, 0.2572], ["H", 0.6667, 0.6667, 0.2572], ["H", 0.6667, 0.1667, 0.2572], ["H", 0.8333, 0.5, 0.2572], ["H", 0.0, 0.8333, 0.2572], ["H", 1.0, 0.3333, 0.2572], ["O", 0.4757, 0.6942, 0.6814], ["O", 0.4774, 0.3788, 0.7395], ["O", 0.4768, 0.7356, 0.7853], ["O", 0.6104, 0.2657, 0.7203], ["O", 0.7006, 0.0602, 0.9203], ["Si", 0.4922, 0.3003, 0.711], ["O", 0.2307, 0.4825, 0.6878], ["O", 0.3576, 0.6905, 0.7278], ["O", 0.7726, 0.5703, 0.7142], ["O", 0.03, 0.1921, 0.9168], ["O", 0.8146, 0.129, 0.9649], ["Hf", 0.0349, 0.6073, 0.8427], ["N", 0.5092, 0.5249, 0.6379], ["O", 0.7046, 0.1469, 0.6873], ["Si", 0.7517, 0.281, 0.8657], ["O", 0.0462, 0.6043, 0.8021], ["Si", 0.3198, 0.6502, 0.6951], ["Si", 0.9953, 0.6389, 0.7721], ["Si", 0.692, 0.3694, 0.9239], ["O", 0.1822, 0.706, 0.9171], ["Si", 0.4927, 0.6629, 0.6489], ["O", 0.8971, 0.8618, 0.6294], ["O", 0.0238, 0.7754, 0.8426], ["O", 0.5192, 0.551, 0.9667], ["O", 0.7357, 0.6594, 0.87], ["O", 0.3605, 0.1628, 0.6985], ["O", 0.1705, 0.2069, 0.6777], ["O", 0.9983, 0.6938, 0.6841], ["Si", 0.8202, 0.0809, 0.7512], ["Si", 0.8054, 0.8784, 0.6556], ["O", 0.7254, 0.7953, 0.8027], ["O", 0.3126, 0.1559, 0.6396], ["Si", 0.8547, 0.3458, 0.7695], ["Si", 0.2855, 0.7842, 0.8884], ["O", 0.8932, 0.9052, 0.8508], ["O", 0.3045, 0.1512, 0.9646], ["Si", 0.1505, 0.9652, 0.89], ["O", 0.5221, 0.6137, 0.8344], ["O", 0.3739, 0.6781, 0.6326], ["Hf", 0.5376, 0.8254, 0.7461], ["O", 0.832, 0.517, 0.9185], ["O", 0.318, 0.3799, 0.9164], ["N", 0.6518, 0.7196, 0.7379], ["Si", 0.6702, 0.1212, 0.9499], ["Si", 0.6495, 0.6692, 0.9499], ["O", 0.1947, 0.0684, 0.917], ["O", 0.9458, 0.8899, 0.7332], ["O", 0.7784, 0.8959, 0.898], ["O", 0.0353, 0.5627, 0.9593], ["O", 0.7307, 0.3538, 0.7881], ["Si", 0.0379, 0.9265, 0.8367], ["Si", 0.7932, 0.848, 0.7203], ["Hf", 0.8702, 0.0321, 0.9341], ["Si", 0.0168, 0.2111, 0.7934], ["O", 0.6394, 0.2335, 0.8392], ["Si", 0.6003, 0.4551, 0.6539], ["O", 0.8564, 0.6545, 0.7743], ["O", 0.8858, 0.4302, 0.8582], ["O", 0.6068, 0.3329, 0.6367], ["Hf", 0.6504, 0.9612, 0.8785], ["O", 0.5288, 0.5276, 0.7838], ["N", 0.756, 0.9756, 0.7236], ["Hf", 0.0876, 0.9465, 0.7626], ["O", 0.2547, 0.1278, 0.7572], ["O", 0.4922, 0.4428, 0.8754], ["Hf", 0.357, 0.3038, 0.7777], ["N", 0.8066, 0.7976, 0.6854], ["O", 0.3116, 0.6527, 0.9606], ["O", 0.9542, 0.3169, 0.7912], ["Hf", 0.9769, 0.6989, 0.9339], ["Si", 0.1473, 0.792, 0.6693], ["Si", 0.1701, 0.024, 0.9505], ["O", 0.783, 0.1556, 0.8688], ["O", 0.13, 0.7634, 0.635], ["Si", 0.624, 0.3275, 0.8149], ["O", 0.6504, 0.9277, 0.837], ["Si", 0.8398, 0.6594, 0.686], ["O", 0.7673, 0.5798, 0.6553], ["O", 0.5261, 0.0019, 0.963], ["O", 0.5523, 0.3807, 0.9264], ["Si", 0.601, 0.547, 0.8521], ["O", 0.4506, 0.8421, 0.8899], ["N", 0.1301, 0.8592, 0.9593], ["O", 0.5317, 0.9989, 0.7321], ["O", 0.1595, 0.3234, 0.9632], ["O", 0.5886, 0.6266, 0.9174], ["N", 0.9835, 0.8284, 0.9], ["O", 0.1839, 0.2877, 0.7966], ["O", 0.6471, 0.808, 0.6382], ["Si", 0.6559, 0.147, 0.7206], ["O", 0.1537, 0.3623, 0.637], ["Si", 0.5586, 0.67, 0.8014], ["O", 0.2532, 0.7417, 0.6815], ["Si", 0.1763, 0.5923, 0.9411], ["O", 0.1187, 0.7865, 0.76], ["O", 0.5368, 0.4123, 0.6853], ["Si", 0.1652, 0.3338, 0.9293], ["O", 0.2129, 0.6748, 0.8626], ["O", 0.8472, 0.0377, 0.6586], ["O", 0.813, 0.2263, 0.6355], ["O", 0.1754, 0.9502, 0.6744], ["O", 0.0656, 0.9663, 0.804], ["Hf", 0.68, 0.5679, 0.7511], ["Si", 0.8322, 0.1744, 0.6669], ["O", 0.9468, 0.4957, 0.7538], ["Si", 0.2534, 0.1202, 0.6719], ["O", 0.0159, 0.0187, 0.9609], ["Si", 0.4821, 0.4571, 0.9098], ["O", 0.6983, 0.8321, 0.9591], ["O", 0.6717, 0.2795, 0.8949], ["O", 0.9113, 0.0877, 0.8154], ["O", 0.4668, 0.2555, 0.8026], ["O", 0.1409, 0.4626, 0.9206], ["O", 0.9803, 0.2837, 0.681], ["O", 0.6602, 0.4745, 0.8303], ["N", 0.6932, 0.2847, 0.9546], ["O", 0.7121, 0.9961, 0.7791], ["Si", 0.7532, 0.953, 0.8104], ["O", 0.1521, 0.0367, 0.8595], ["Si", 0.1395, 0.3351, 0.671], ["Si", 0.8474, 0.8136, 0.88], ["O", 0.2652, 0.9178, 0.8854], ["O", 0.8019, 0.6725, 0.9586], ["O", 0.979, 0.1274, 0.7624], ["N", 0.7945, 0.2175, 0.7446]]}, "structure_after_r2scan": {"lattice_angstrom": [[9.567, 5.524, 0.0], [-9.567, 5.524, 0.0], [0.0, 0.0, 46.854]], "sites_fractional": [["Ga", 0.9997, 0.5014, 0.5946], ["Ga", 0.1663, 0.8285, 0.5997], ["Ga", 0.9919, 0.9887, 0.5987], ["Ga", 0.1646, 0.3337, 0.6002], ["Ga", 0.3315, 0.6617, 0.5964], ["Ga", 0.3301, 0.1678, 0.6019], ["Ga", 0.4953, 0.4978, 0.5984], ["Ga", 0.6648, 0.8327, 0.5978], ["Ga", 0.4997, 0.0018, 0.5922], ["Ga", 0.6587, 0.3328, 0.6005], ["Ga", 0.8383, 0.6831, 0.6016], ["Ga", 0.8314, 0.1728, 0.6], ["N", 0.1673, 0.6645, 0.5838], ["N", 0.3306, 0.9995, 0.5863], ["N", 0.159, 0.1617, 0.5871], ["N", 0.3295, 0.4948, 0.5836], ["N", 0.501, 0.8355, 0.5839], ["N", 0.4921, 0.3302, 0.5845], ["N", 0.669, 0.6686, 0.585], ["N", 0.8303, 0.0039, 0.5862], ["N", 0.6643, 0.171, 0.5847], ["N", 0.8315, 0.5056, 0.5883], ["N", 0.0058, 0.8319, 0.5837], ["N", 0.9979, 0.3344, 0.5847], ["Ga", 0.1673, 0.6671, 0.5426], ["Ga", 0.331, 0.0005, 0.5435], ["Ga", 0.1659, 0.1663, 0.5447], ["Ga", 0.3328, 0.4982, 0.5431], ["Ga", 0.5006, 0.8328, 0.5422], ["Ga", 0.498, 0.3326, 0.5438], ["Ga", 0.6673, 0.6662, 0.5436], ["Ga", 0.8333, 0.001, 0.5439], ["Ga", 0.668, 0.169, 0.5429], ["Ga", 0.8318, 0.5014, 0.5442], ["Ga", 0.0003, 0.8327, 0.5431], ["Ga", 0.0006, 0.3329, 0.5432], ["N", 0.0, 0.5, 0.5297], ["N", 0.1667, 0.8333, 0.5297], ["N", 0.0, 0.0, 0.5297], ["N", 0.1667, 0.3333, 0.5297], ["N", 0.3333, 0.6667, 0.5297], ["N", 0.3333, 0.1667, 0.5297], ["N", 0.5, 0.5, 0.5297], ["N", 0.6667, 0.8333, 0.5297], ["N", 0.5, 0.0, 0.5297], ["N", 0.6667, 0.3333, 0.5297], ["N", 0.8333, 0.6667, 0.5297], ["N", 0.8333, 0.1667, 0.5297], ["Ga", 0.0, 0.5, 0.488], ["Ga", 0.1667, 0.8333, 0.488], ["Ga", 0.0, 0.0, 0.488], ["Ga", 0.1667, 0.3333, 0.488], ["Ga", 0.3333, 0.6667, 0.488], ["Ga", 0.3333, 0.1667, 0.488], ["Ga", 0.5, 0.5, 0.488], ["Ga", 0.6667, 0.8333, 0.488], ["Ga", 0.5, 0.0, 0.488], ["Ga", 0.6667, 0.3333, 0.488], ["Ga", 0.8333, 0.6667, 0.488], ["Ga", 0.8333, 0.1667, 0.488], ["N", 0.1667, 0.6667, 0.4743], ["N", 0.3333, 1.0, 0.4743], ["N", 0.1667, 0.1667, 0.4743], ["N", 0.3333, 0.5, 0.4743], ["N", 0.5, 0.8333, 0.4743], ["N", 0.5, 0.3333, 0.4743], ["N", 0.6667, 0.6667, 0.4743], ["N", 0.8333, 1.0, 0.4743], ["N", 0.6667, 0.1667, 0.4743], ["N", 0.8333, 0.5, 0.4743], ["N", 0.0, 0.8333, 0.4743], ["N", 1.0, 0.3333, 0.4743], ["Ga", 0.1667, 0.6667, 0.4325], ["Ga", 0.3333, 1.0, 0.4325], ["Ga", 0.1667, 0.1667, 0.4325], ["Ga", 0.3333, 0.5, 0.4325], ["Ga", 0.5, 0.8333, 0.4325], ["Ga", 0.5, 0.3333, 0.4325], ["Ga", 0.6667, 0.6667, 0.4325], ["Ga", 0.8333, 1.0, 0.4325], ["Ga", 0.6667, 0.1667, 0.4325], ["Ga", 0.8333, 0.5, 0.4325], ["Ga", 0.0, 0.8333, 0.4325], ["Ga", 1.0, 0.3333, 0.4325], ["N", 0.0, 0.5, 0.4189], ["N", 0.1667, 0.8333, 0.4189], ["N", 0.0, 0.0, 0.4189], ["N", 0.1667, 0.3333, 0.4189], ["N", 0.3333, 0.6667, 0.4189], ["N", 0.3333, 0.1667, 0.4189], ["N", 0.5, 0.5, 0.4189], ["N", 0.6667, 0.8333, 0.4189], ["N", 0.5, 0.0, 0.4189], ["N", 0.6667, 0.3333, 0.4189], ["N", 0.8333, 0.6667, 0.4189], ["N", 0.8333, 0.1667, 0.4189], ["Ga", 0.0, 0.5, 0.3771], ["Ga", 0.1667, 0.8333, 0.3771], ["Ga", 0.0, 0.0, 0.3771], ["Ga", 0.1667, 0.3333, 0.3771], ["Ga", 0.3333, 0.6667, 0.3771], ["Ga", 0.3333, 0.1667, 0.3771], ["Ga", 0.5, 0.5, 0.3771], ["Ga", 0.6667, 0.8333, 0.3771], ["Ga", 0.5, 0.0, 0.3771], ["Ga", 0.6667, 0.3333, 0.3771], ["Ga", 0.8333, 0.6667, 0.3771], ["Ga", 0.8333, 0.1667, 0.3771], ["N", 0.1667, 0.6667, 0.3634], ["N", 0.3333, 1.0, 0.3634], ["N", 0.1667, 0.1667, 0.3634], ["N", 0.3333, 0.5, 0.3634], ["N", 0.5, 0.8333, 0.3634], ["N", 0.5, 0.3333, 0.3634], ["N", 0.6667, 0.6667, 0.3634], ["N", 0.8333, 1.0, 0.3634], ["N", 0.6667, 0.1667, 0.3634], ["N", 0.8333, 0.5, 0.3634], ["N", 0.0, 0.8333, 0.3634], ["N", 1.0, 0.3333, 0.3634], ["H", 0.3333, 1.0, 0.3417], ["H", 0.1667, 0.1667, 0.3417], ["H", 0.3333, 0.5, 0.3417], ["H", 0.5, 0.8333, 0.3417], ["H", 0.6667, 0.6667, 0.3417], ["H", 0.6667, 0.1667, 0.3417], ["H", 0.8333, 0.5, 0.3417], ["H", 0.0, 0.8333, 0.3417], ["H", 1.0, 0.3333, 0.3417], ["Ga", 0.0064, 0.508, 0.9987], ["Ga", 0.1673, 0.837, 0.9977], ["Ga", 0.0032, 0.0012, 0.0014], ["Ga", 0.1707, 0.3329, 0.0008], ["Ga", 0.3341, 0.6644, 0.9996], ["Ga", 0.3354, 0.1669, 0.0019], ["Ga", 0.5018, 0.5007, 0.0033], ["Ga", 0.6701, 0.835, 0.9999], ["Ga", 0.5, 0.9974, 0.0009], ["Ga", 0.6705, 0.3253, 0.9942], ["Ga", 0.832, 0.669, 0.0002], ["Ga", 0.8378, 0.1676, 0.0033], ["N", 0.1699, 0.6721, 0.0134], ["N", 0.3348, 0.9978, 0.0142], ["N", 0.167, 0.1667, 0.0154], ["N", 0.3334, 0.4995, 0.0149], ["N", 0.502, 0.8299, 0.0133], ["N", 0.5082, 0.3331, 0.0124], ["N", 0.6713, 0.6712, 0.0153], ["N", 0.8361, 0.9989, 0.0145], ["N", 0.6692, 0.1672, 0.0142], ["N", 0.8329, 0.4988, 0.0106], ["N", 0.9984, 0.8323, 0.014], ["N", 0.0035, 0.3395, 0.013], ["Ga", 0.1673, 0.6682, 0.0548], ["Ga", 0.3328, 0.9986, 0.0553], ["Ga", 0.1666, 0.1668, 0.0561], ["Ga", 0.3328, 0.5003, 0.0558], ["Ga", 0.5001, 0.8324, 0.055], ["Ga", 0.5022, 0.3328, 0.0546], ["Ga", 0.6682, 0.6682, 0.056], ["Ga", 0.8335, 0.9989, 0.0559], ["Ga", 0.6662, 0.1675, 0.0553], ["Ga", 0.8325, 0.4989, 0.0539], ["Ga", 1.0, 0.8329, 0.0553], ["Ga", 0.0012, 0.3354, 0.0551], ["N", 0.0, 0.5, 0.0691], ["N", 0.1667, 0.8333, 0.0691], ["N", 0.0, 0.0, 0.0691], ["N", 0.1667, 0.3333, 0.0691], ["N", 0.3333, 0.6667, 0.0691], ["N", 0.3333, 0.1667, 0.0691], ["N", 0.5, 0.5, 0.0691], ["N", 0.6667, 0.8333, 0.0691], ["N", 0.5, 0.0, 0.0691], ["N", 0.6667, 0.3333, 0.0691], ["N", 0.8333, 0.6667, 0.0691], ["N", 0.8333, 0.1667, 0.0691], ["Ga", 0.0, 0.5, 0.1109], ["Ga", 0.1667, 0.8333, 0.1109], ["Ga", 0.0, 0.0, 0.1109], ["Ga", 0.1667, 0.3333, 0.1109], ["Ga", 0.3333, 0.6667, 0.1109], ["Ga", 0.3333, 0.1667, 0.1109], ["Ga", 0.5, 0.5, 0.1109], ["Ga", 0.6667, 0.8333, 0.1109], ["Ga", 0.5, 0.0, 0.1109], ["Ga", 0.6667, 0.3333, 0.1109], ["Ga", 0.8333, 0.6667, 0.1109], ["Ga", 0.8333, 0.1667, 0.1109], ["N", 0.1667, 0.6667, 0.1245], ["N", 0.3333, 1.0, 0.1245], ["N", 0.1667, 0.1667, 0.1245], ["N", 0.3333, 0.5, 0.1245], ["N", 0.5, 0.8333, 0.1245], ["N", 0.5, 0.3333, 0.1245], ["N", 0.6667, 0.6667, 0.1245], ["N", 0.8333, 1.0, 0.1245], ["N", 0.6667, 0.1667, 0.1245], ["N", 0.8333, 0.5, 0.1245], ["N", 0.0, 0.8333, 0.1245], ["N", 1.0, 0.3333, 0.1245], ["Ga", 0.1667, 0.6667, 0.1663], ["Ga", 0.3333, 1.0, 0.1663], ["Ga", 0.1667, 0.1667, 0.1663], ["Ga", 0.3333, 0.5, 0.1663], ["Ga", 0.5, 0.8333, 0.1663], ["Ga", 0.5, 0.3333, 0.1663], ["Ga", 0.6667, 0.6667, 0.1663], ["Ga", 0.8333, 1.0, 0.1663], ["Ga", 0.6667, 0.1667, 0.1663], ["Ga", 0.8333, 0.5, 0.1663], ["Ga", 0.0, 0.8333, 0.1663], ["Ga", 1.0, 0.3333, 0.1663], ["N", 0.0, 0.5, 0.18], ["N", 0.1667, 0.8333, 0.18], ["N", 0.0, 0.0, 0.18], ["N", 0.1667, 0.3333, 0.18], ["N", 0.3333, 0.6667, 0.18], ["N", 0.3333, 0.1667, 0.18], ["N", 0.5, 0.5, 0.18], ["N", 0.6667, 0.8333, 0.18], ["N", 0.5, 0.0, 0.18], ["N", 0.6667, 0.3333, 0.18], ["N", 0.8333, 0.6667, 0.18], ["N", 0.8333, 0.1667, 0.18], ["Ga", 0.0, 0.5, 0.2217], ["Ga", 0.1667, 0.8333, 0.2217], ["Ga", 0.0, 0.0, 0.2217], ["Ga", 0.1667, 0.3333, 0.2217], ["Ga", 0.3333, 0.6667, 0.2217], ["Ga", 0.3333, 0.1667, 0.2217], ["Ga", 0.5, 0.5, 0.2217], ["Ga", 0.6667, 0.8333, 0.2217], ["Ga", 0.5, 0.0, 0.2217], ["Ga", 0.6667, 0.3333, 0.2217], ["Ga", 0.8333, 0.6667, 0.2217], ["Ga", 0.8333, 0.1667, 0.2217], ["N", 0.1667, 0.6667, 0.2354], ["N", 0.3333, 1.0, 0.2354], ["N", 0.1667, 0.1667, 0.2354], ["N", 0.3333, 0.5, 0.2354], ["N", 0.5, 0.8333, 0.2354], ["N", 0.5, 0.3333, 0.2354], ["N", 0.6667, 0.6667, 0.2354], ["N", 0.8333, 1.0, 0.2354], ["N", 0.6667, 0.1667, 0.2354], ["N", 0.8333, 0.5, 0.2354], ["N", 0.0, 0.8333, 0.2354], ["N", 1.0, 0.3333, 0.2354], ["H", 0.3333, 1.0, 0.2572], ["H", 0.1667, 0.1667, 0.2572], ["H", 0.3333, 0.5, 0.2572], ["H", 0.5, 0.8333, 0.2572], ["H", 0.6667, 0.6667, 0.2572], ["H", 0.6667, 0.1667, 0.2572], ["H", 0.8333, 0.5, 0.2572], ["H", 0.0, 0.8333, 0.2572], ["H", 1.0, 0.3333, 0.2572], ["O", 0.4734, 0.6877, 0.6819], ["O", 0.4805, 0.3753, 0.7392], ["O", 0.4822, 0.7309, 0.7853], ["O", 0.6068, 0.256, 0.7191], ["O", 0.7029, 0.0573, 0.9197], ["Si", 0.4914, 0.2953, 0.7109], ["O", 0.2279, 0.4756, 0.6884], ["O", 0.3579, 0.6798, 0.7288], ["O", 0.7707, 0.5599, 0.7133], ["O", 0.0337, 0.1915, 0.9167], ["O", 0.8167, 0.1264, 0.9644], ["Hf", 0.0463, 0.6025, 0.8406], ["N", 0.5051, 0.5192, 0.6381], ["O", 0.6986, 0.1348, 0.6866], ["Si", 0.7594, 0.2817, 0.8647], ["O", 0.0605, 0.6044, 0.7999], ["Si", 0.318, 0.6431, 0.6962], ["Si", 0.0071, 0.6363, 0.77], ["Si", 0.6944, 0.3663, 0.9232], ["O", 0.1897, 0.7067, 0.9169], ["Si", 0.4902, 0.6579, 0.6494], ["O", 0.8945, 0.8558, 0.6292], ["O", 0.0307, 0.7675, 0.8422], ["O", 0.5226, 0.5489, 0.9666], ["O", 0.7389, 0.6569, 0.8702], ["O", 0.3575, 0.1597, 0.6982], ["O", 0.1642, 0.1991, 0.6779], ["O", 0.9957, 0.6821, 0.683], ["Si", 0.8231, 0.0772, 0.75], ["Si", 0.8044, 0.8721, 0.6559], ["O", 0.7324, 0.7904, 0.8023], ["O", 0.3008, 0.1417, 0.6396], ["Si", 0.8561, 0.3418, 0.7683], ["Si", 0.2921, 0.7825, 0.8878], ["O", 0.9002, 0.8994, 0.8494], ["O", 0.305, 0.147, 0.9644], ["Si", 0.1562, 0.9626, 0.8892], ["O", 0.5278, 0.6112, 0.8341], ["O", 0.3722, 0.6746, 0.6331], ["Hf", 0.5418, 0.8188, 0.7462], ["O", 0.8341, 0.5155, 0.9186], ["O", 0.3216, 0.3792, 0.9159], ["N", 0.66, 0.7168, 0.7385], ["Si", 0.6722, 0.1179, 0.9491], ["Si", 0.6516, 0.667, 0.9494], ["O", 0.1979, 0.0654, 0.9163], ["O", 0.9529, 0.8882, 0.7324], ["O", 0.7853, 0.8961, 0.8969], ["O", 0.0394, 0.562, 0.9591], ["O", 0.7344, 0.3569, 0.7865], ["Si", 0.0445, 0.9183, 0.8355], ["Si", 0.799, 0.845, 0.7203], ["Hf", 0.8733, 0.0309, 0.9332], ["Si", 0.0202, 0.2095, 0.7919], ["O", 0.6491, 0.2333, 0.8379], ["Si", 0.5967, 0.449, 0.6538], ["O", 0.8707, 0.6565, 0.7726], ["O", 0.8943, 0.4312, 0.8575], ["O", 0.5988, 0.3242, 0.6365], ["Hf", 0.6564, 0.9606, 0.8773], ["O", 0.5371, 0.5236, 0.7837], ["N", 0.7598, 0.9715, 0.7224], ["Hf", 0.0964, 0.9397, 0.7614], ["O", 0.2612, 0.1238, 0.7569], ["O", 0.4969, 0.4389, 0.8749], ["Hf", 0.3604, 0.3004, 0.7772], ["N", 0.8078, 0.7902, 0.6852], ["O", 0.3139, 0.6503, 0.9609], ["O", 0.9528, 0.3118, 0.7906], ["Hf", 0.9803, 0.6963, 0.933], ["Si", 0.1474, 0.7865, 0.6701], ["Si", 0.1712, 0.0208, 0.9498], ["O", 0.7901, 0.1558, 0.8685], ["O", 0.1377, 0.7645, 0.6355], ["Si", 0.629, 0.3264, 0.814], ["O", 0.6595, 0.9266, 0.8361], ["Si", 0.8378, 0.6503, 0.6854], ["O", 0.7643, 0.5723, 0.6543], ["O", 0.5295, 0.999, 0.9628], ["O", 0.5547, 0.3778, 0.9259], ["Si", 0.6067, 0.5441, 0.8517], ["O", 0.4573, 0.8401, 0.8893], ["N", 0.1303, 0.8561, 0.9592], ["O", 0.5305, 0.9894, 0.7319], ["O", 0.1648, 0.3227, 0.9629], ["O", 0.5899, 0.6236, 0.9171], ["N", 0.9887, 0.8268, 0.8995], ["O", 0.1875, 0.2873, 0.7954], ["O", 0.6455, 0.8027, 0.6387], ["Si", 0.6524, 0.1377, 0.7202], ["O", 0.1501, 0.3574, 0.6373], ["Si", 0.5655, 0.6661, 0.8011], ["O", 0.2529, 0.7368, 0.6828], ["Si", 0.1807, 0.5922, 0.9408], ["O", 0.1307, 0.7822, 0.7571], ["O", 0.5348, 0.4073, 0.6851], ["Si", 0.1693, 0.3335, 0.929], ["O", 0.2195, 0.6711, 0.8624], ["O", 0.8486, 0.0324, 0.6582], ["O", 0.8102, 0.2193, 0.6356], ["O", 0.1702, 0.9424, 0.676], ["O", 0.0724, 0.9563, 0.8027], ["Hf", 0.6875, 0.5641, 0.7513], ["Si", 0.8292, 0.1664, 0.667], ["O", 0.9523, 0.4904, 0.7523], ["Si", 0.247, 0.1121, 0.6724], ["O", 0.017, 0.0166, 0.9604], ["Si", 0.4854, 0.4543, 0.909], ["O", 0.7001, 0.8298, 0.959], ["O", 0.6781, 0.2807, 0.8938], ["O", 0.9192, 0.0834, 0.8138], ["O", 0.4707, 0.2533, 0.8022], ["O", 0.1442, 0.4618, 0.9205], ["O", 0.9759, 0.278, 0.6812], ["O", 0.667, 0.4726, 0.83], ["N", 0.6946, 0.2814, 0.954], ["O", 0.7173, 0.989, 0.778], ["Si", 0.7609, 0.949, 0.8093], ["O", 0.1576, 0.0309, 0.8584], ["Si", 0.1352, 0.3288, 0.6714], ["Si", 0.8533, 0.8119, 0.879], ["O", 0.272, 0.9163, 0.8852], ["O", 0.8041, 0.6707, 0.9583], ["O", 0.9833, 0.129, 0.7607], ["N", 0.7921, 0.211, 0.7439]]}, "definitions": "The barrier for holes is the channel's valence edge less the insulator's, and that for electrons is the insulator's conduction edge less the channel's. By our own rule, the glass's valence edge passes over one filled level for every 20 anions, which in oxides usually puts it 0.2 to 0.7 eV under the highest, and with nitrogen can put it further. Its conduction edge passes over up to as many empty levels that are spread over fewer than ten atoms.", "run_times": ["r²SCAN and HSE06 on the channel's crystal (4 atoms): 11 s on 16 vCPUs (Intel Xeon).", "melt, quench and vibrations of the glass with PET-MAD, 6 runs (116 atoms): 3,209 to 3,481 s each on 4 vCPUs (AMD EPYC).", "r²SCAN relaxation of the glass in the DFT code, 6 runs (116 atoms): 228 to 942 s each on 16 vCPUs (AMD EPYC, Intel Xeon).", "levels of the glass in the DFT code, once with HSE06 and twice with dielectric-dependent PBE0, 6 runs (116 atoms): 462 to 1,252 s each on 16 vCPUs (AMD EPYC, Intel Xeon).", "melt and quench of the insulator on the channel with PET-MAD, 10 runs (293 atoms): 1,314 to 7,135 s each on 16 vCPUs (AMD EPYC, Intel Xeon).", "r²SCAN relaxation of the stack in the DFT code, 10 runs (383 atoms): 347 to 635 s each on 16 vCPUs (AMD EPYC, Intel Xeon)."]}